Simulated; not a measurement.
{"formula": "Cd2ZnSe3", "space_group": "Imm2", "property": "point defect", "of": {"defect": "Zn on Cd's site"}, "method": {"name": "r²SCAN+rVV10 supercell at one k-point, searched from several starting structures in PBEsol, corrected for its size, and set against HSE06's band edges", "program": "VASP 6.6.1, with our DFT code for the band edges and the permittivity, and pydefect 0.10.1 for the correction", "known_error": "This sort of defect wasn't checked systematically, but donors' levels deeper than 0.1 eV were 0.4 eV from measured ones on average, and anion vacancies' 0.6 eV; formation energies were 0.5 eV off for Schottky and Frenkel pairs, nearly all in halides, and a like calculation of neutral oxygen vacancies was 0.8 eV off."}, "notes": ["Charges from +2 to −2 were calculated, in a supercell of 48 atoms whose images lie 10.3 Å apart. There, at one mean-value k-point, away from Γ, VASP relaxed 17 defect structures with PBEsol, and then, with r²SCAN+rVV10, the best at each charge that the defect held. A relaxation stops, often at its first step in the second functional, once it is predicted to gain under 4 meV more in the first or 8 meV in the second, and that gain is counted. One that runs out of steps may have up to 50 meV left. The size correction (after Kumagai and Oba) uses a static permittivity of 9.7 to 9.9 by axis.", "An electron that might trap itself beside it wasn't sought. Only the nearest neighbours are listed, so longer bonds may be left out.", "The remaining notes are on the crystal's structure and ground state.", "The gap in r²SCAN+rVV10 is typically 20 to 30% too narrow, by our tests."], "caution": "Some of these results are doubtful; see the notes after them.", "structure": {"cell": {"a": 4.179, "b": 12.61, "c": 5.976}, "sites": [["Cd", "4d", 0, 0.3367, 0], ["Zn", "2a", 0, 0, 0.0014], ["Se", "2b", 0, 0.5, 0.7237], ["Se", "4d", 0, 0.1586, 0.7676]], "relaxed_in": "r²SCAN+rVV10", "starting_structure": "a calculated one from the Alexandria database"}, "values": {"host_band_gap_eV": 1.71, "stable_charges": [0], "transition_levels": [], "formation_energy_with_fermi_level_at_valence_band_top_eV": {"0": 0.04}, "formation_energy_with_fermi_level_in_mid_gap_eV": 0.04, "growth_for_these_energies": {"favours_the_defect": "most", "chemical_potentials_from_elements_at_0_K_eV": {"Zn": -0.2, "Cd": 0.0}, "in_equilibrium_with": ["the phases into which the crystal would decompose, in its place", "solid CdSe from the Materials Project", "solid ZnSe from the Materials Project"]}}, "ground_state": {"method": "r²SCAN+rVV10", "program": "our DFT code", "energy_above_hull_meV_per_atom": 8, "magnetic_order": "none"}, "notes_on_the_results": {"notes": ["Aligned by the mean electrostatic potential, HSE06's valence-band top lies 0.29 eV below r²SCAN+rVV10's, and its conduction-band bottom 0.25 eV above r²SCAN+rVV10's, whose gap is 1.17 eV with the supercell's settings. Unless it is said below, a deep level stays put while those edges move, so its depth changes by that edge's shift.", "The defect is neutral at every Fermi level, with no level in the gap.", "At a charge of 0, it has 4 Se at 2.48 Å, where Cd had 4 Se at 2.64 Å.", "These energies put the crystal 8 meV per atom above its competing phases of other formulas, which is within the functional's error, so it is taken as level with them, which narrows the chemical potentials' range or fixes them.", "With the Fermi level at the valence-band top, the formation energy is 1.27 eV at a charge of +2. By these runs that charge is never stable, and in a larger cell the defect may not keep it."]}, "run_times": {"this_property": ["Our DFT code, r²SCAN single point, 2 runs (6 atoms): 7 s (64 k-points) and 7 s (243 k-points) on 4 vCPUs.", "Our DFT code, r²SCAN single point with band energies (6 atoms, 64 k-points, bands at 78 k-points): 6 s on 16 vCPUs (AMD EPYC).", "Our DFT code, r²SCAN single point with band energies, 2 runs (6 atoms, bands at 4 k-points): 8 s (64 k-points) and 11 s (135 k-points) on 4 vCPUs.", "Our DFT code, HSE06 single point (6 atoms, 135 k-points): 52 s on 16 vCPUs (AMD EPYC).", "Our DFT code, r²SCAN DFPT Γ-point phonons, permittivity and Born charges with their ground state (6 atoms, 144 k-points, 576-point k-mesh for the density and further k-points of its own for the field's response): 87 s on 16 vCPUs (AMD EPYC).", "pydefect, finite-size charge corrections, 15 runs: 3 to 4 s each on 4 vCPUs (AMD EPYC), summing to 47 s.", "Its runs, timed or not, include those on the perfect crystal, and any on an element, but not those behind its hull of competing phases."]}}